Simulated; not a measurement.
{"formula": "ErPt2Sn", "space_group": "P6_3/mmc", "property": "Mössbauer parameters", "of": {"nucleus": "119Sn"}, "method": {"name": "r²SCAN", "program": "our DFT code", "known_error": "In our tests its isomer shifts missed 27 measured ones by 0.12 mm/s on average, and its splittings were typically a quarter off, and too large for tin(II)."}, "notes": ["The parameters are for atoms at rest. Velocities are for the γ ray of 23.87 keV. The splitting has the sign of eQVzz, for the excited level's tabulated quadrupole moment Q of −132 mb (Stone, IAEA, INDC(NDS)-0833, 2021).", "The isomer shift is against CaSnO₃ or SnO₂, from the density at the nucleus by a straight line that is fitted to the measured shifts of 27 sites. How well it ranks similar crystals hasn't been tested. Any hyperfine field from the 4f moments of Er is left out.", "Spin–orbit coupling is left out, which can move the gradients at and beside Pt and Sn. In our tests it moved some heavy elements' by next to nothing, and Bi's in Bi₂Se₃ by over half.", "The remaining notes are on the crystal's structure and ground state.", "Er is calculated as trivalent, with its 4f electrons held in the core, so their moment and levels are left out. Its PAW file is pslibrary's, regenerated with an added f projector that was set by agreement with VASP.", "The ground state's values with spin–orbit coupling are our DFT code's without it, plus the changes that VASP finds in r²SCAN, since our DFT code can't add it with our PAW files that hold 4f electrons in the core."], "structure": {"cell": {"a": 4.506, "c": 9.004}, "sites": [["Er", "2c", "1/3", "2/3", 0.25], ["Pt", "4f", "1/3", "2/3", 0.5893], ["Sn", "2a", 0, 0, 0]], "relaxed_in": "r²SCAN", "starting_structure": "a measured one from the Crystallography Open Database"}, "values": {"sites": {"Sn": {"isomer_shift_mm_per_s": 1.48, "quadrupole_splitting_mm_per_s": -1.46, "Vzz_1e21_V_per_m2": 17.6, "asymmetry": 0, "Vzz_axis": "along c"}}}, "ground_state": {"method": "r²SCAN", "program": "our DFT code", "energy_above_hull_meV_per_atom": 0, "magnetic_order_without_4f_moments": "none"}, "notes_on_the_results": {"notes": ["By Löwdin's projections, Sn's valence shell holds 1.36 s and 2.91 p electrons, of which the p orbital along the axis of Vzz holds 0.87 electrons, and the two across it 1.02 each on average. These counts move charge from anions to cations, so they compare only between sites with like neighbours, and to about 0.03 electron. In our tests an imbalance of under 0.2 electron followed the gradient poorly. In a few test crystals an s electron was worth about +3.6 mm/s of shift, and a p electron −0.4."]}, "run_times": {"this_property": ["Our DFT code, r²SCAN single point with electric field gradients (8 atoms, 2,916 k-points): 10 s on 16 vCPUs (AMD EPYC).", "Our DFT code, r²SCAN single point with electric field gradients (8 atoms, 1,372 k-points): 20 s on 4 vCPUs (AMD EPYC).", "Our DFT code, r²SCAN single point (8 atoms, 726 k-points): 18 s on 4 vCPUs (AMD EPYC).", "Together these used 5.2 vCPU-minutes."]}}